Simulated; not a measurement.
{"formula": "VS4", "space_group": "C2/c", "property": "surface energy and band edges", "of": {"face": "(1 0 -1)", "termination": "S (out of 3 S), with 2 S (out of 3 S) at 0.22 Å and S at 1.48 Å beneath it as cut"}, "method": {"name": "r²SCAN+rVV10 on a slab, with HSE06 for the band edges that are marked so", "program": "dft", "known_error": "Magnets with a gap are untested, and on ten faces of other crystals ionisation energies were on average 0.8 eV too low in r²SCAN and 0.4 eV off in HSE06, and up to 1.7 and 1.1 too low."}, "notes": ["The slab was started in the crystal's magnetic order, and no other was tried at the face.", "Layers, chains or molecules can stay where the learned potential left them, with forces under the limit, so the outer atoms' moves are unsure.", "The moments are sizes, for each element's outermost atoms, however deep those lie. Each is within a sphere whose radius is about 0.4 of its atom's shortest bond, so a change in that bond at the face changes the value by that alone.", "The cut isn't flat, but goes round some atoms.", "The cut breaks no bond between nearest neighbours.", "The slab's atoms weren't shaken in DFT, so any distortion that orders the orbitals at the face may have been missed. In our tests with a U on six faces whose ions have a choice of orbitals, shaking lowered two surface energies, by 12 and 23%.", "The slab is bare and stoichiometric. A learned potential (PET-OMat) chose its cut and starting positions, from which r²SCAN+rVV10 relaxed it, with its middle held. A reconstruction may have been missed.", "The remaining notes are on the crystal's structure and ground state.", "Without a U, the gap in r²SCAN+rVV10 of a compound with moments on an open d shell can be several times too narrow.", "r²SCAN+rVV10 can choose the wrong magnetic order, or give one to a crystal that really has none."], "values": {"surface_energy_J_per_m2": 0.18, "ionisation_energy_eV": 5.29, "electron_affinity_eV": 3.92, "ionisation_energy_hse06_eV": 6.04, "electron_affinity_hse06_eV": 3.57, "gap_at_face_eV": 1.37, "tensile_surface_stress_averaged_over_directions_N_per_m": 0.1, "outer_atoms_move_out_from_slab_middle_A": {"S": 0.01}, "moment_within_spheres_of_topmost_atoms_μB": {"V": 0.96}, "their_moment_within_spheres_in_the_crystal_μB": {"V": 0.96}}, "structure": {"cell": {"a": 12.808, "b": 10.344, "c": 6.792, "beta": 110.87}, "sites": [["V", "8f", 0.1259, 0.2486, 0.3759], ["S", "8f", 0.0168, 0.3464, 0.0278], ["S", "8f", 0.0317, 0.1509, 0.0422], ["S", "8f", 0.2225, 0.2021, 0.7443], ["S", "8f", 0.247, 0.0687, 0.5467]], "relaxed_in": "r²SCAN+rVV10", "starting_structure": "a measured one from the Crystallography Open Database", "slab": {"atoms": 120, "thickness_A": 20.0, "surface_cell": {"a": 12.17, "b": 10.34, "gamma": 90.0}}}, "ground_state": {"method": "r²SCAN+rVV10", "program": "dft", "energy_above_hull_meV_per_atom": 0, "magnetic_order": "antiferromagnetic"}, "run_times": {"this_property": ["The learned potential PET-OMat, first guess at the structure, which DFT may not use (40 atoms): 11 s on 4 vCPUs (Intel Xeon).", "The learned potential PET-OMat, screening and relaxations of candidate slabs, 4 runs: from 55 s (at most 96 atoms, 1 face) to 9.2 min (at most 200 atoms, 8 faces) on 16 vCPUs, summing to 16 min.", "r²SCAN+rVV10 relaxation in a fixed cell, 6 runs (spin-polarised, cell with vacuum): from 2.6 min (40 atoms, 6 k-points, 4 steps) to 19 min (120 atoms, 4 k-points, 4 steps) on 16 vCPUs (AMD EPYC), summing to 56 min.", "r²SCAN+rVV10 single point, 12 runs (spin-polarised): from 59 s (40 atoms, 18 k-points) to 12 min (120 atoms, 4 k-points, cell with vacuum) on 16 vCPUs, summing to 43 min.", "r²SCAN+rVV10 single point with band energies, 4 runs (spin-polarised): from 26 s (40 atoms, 12 k-points, bands at 1 k-point) to 37 min (120 atoms, 4 k-points, bands at 12 k-points, cell with vacuum) on 16 vCPUs, summing to 79 min.", "HSE06 single point with band energies (40 atoms, 12 k-points, bands at 3 k-points, spin-polarised): 13 min on 32 vCPUs (AMD EPYC).", "HSE06 single point, 2 runs (spin-polarised, cell with vacuum): 7.7 min (80 atoms, 1 k-point) and 18 min (40 atoms, 2 k-points) on 16 vCPUs (AMD EPYC).", "HSE06 single point (80 atoms, 2 k-points, spin-polarised, cell with vacuum): 58 min on 32 vCPUs (Intel Xeon).", "Together these used 96 vCPU-hours.", "These runs were for 3 cuts of its faces together."]}}